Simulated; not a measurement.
{"formula": "KCoCdH6", "space_group": "P312", "property": "effective masses", "method": {"name": "r²SCAN without spin–orbit coupling or phonons, as the bare bands' conductivity masses, averaged over each edge's carriers at 300 K", "program": "The DFT code and BoltzTraP2 26.3.1"}, "notes": ["A carrier's mass is the harmonic mean over directions.", "The distance to the next band is the least at one k-point, among the states within 0.1 eV of the edge.", "Values are capped at 50 mₑ. A heavier mass is only rough, and the interpolation's noise can make it far too light.", "Coordinates of k are in the reciprocal axes of the conventional cell.", "The remaining notes are on the crystal's structure and ground state.", "The gap in r²SCAN is typically 20 to 30% too narrow, by our tests.", "r²SCAN puts the magnetic metals Cr, Fe and Co too low in energy beside many of their compounds, so this crystal's energy above the hull may be too high."], "caution": "Some of these results are doubtful; see the notes after them.", "structure": {"cell": {"a": 4.724, "c": 5.567}, "sites": [["K", "1a", 0, 0, 0], ["Co", "1d", "1/3", "2/3", 0.5], ["Cd", "1f", "2/3", "1/3", 0.5], ["H", "6l", 0.0811, 0.4126, 0.3271]], "relaxed_in": "r²SCAN", "starting_structure": "a calculated one from the Alexandria database"}, "values": {"electron_mass_mₑ": 1.3, "electron_masses_by_direction_mₑ": {"in the ab plane": 1.5, "along c": 1.0}, "electron_density_of_states_mass_mₑ": 2.2, "effective_density_of_conduction_states_at_300_K_per_cm3": 8.1e+19, "conduction_bottom_at": "near k = (0.33, 0.33, 0.42)", "distance_to_the_next_conduction_band_eV": 1.55, "hole_mass_mₑ": 31, "hole_masses_by_direction_mₑ": {"in the ab plane": 21, "along c": "over 50"}, "hole_density_of_states_mass_mₑ": 34, "effective_density_of_valence_states_at_300_K_per_cm3": 5e+21, "valence_top_at": "near k = (0.33, 0.33, 0.1)", "distance_to_the_next_valence_band_eV": 0.0}, "ground_state": {"method": "r²SCAN", "program": "dft", "energy_above_hull_meV_per_atom": 6, "magnetic_order": "none"}, "notes_on_the_results": {"notes": ["The valence band comes within 0.02 eV of its top at a point near k = (0.33, 0.33, 0.42) too.", "Holes, whose edge lies at a point near k = (0.33, 0.33, 0.1): 21.2 mₑ in the ab plane and 510 along c, with a harmonic mean of 31.2. Their band comes within 0.02 eV of that edge at a point near k = (0.33, 0.33, 0.42), where the gap counts as direct. Their density-of-states mass, with all bands and valleys, is 34.0 mₑ. At the edge's own wavevector, the next band lies 0.11 eV lower. Among the states within 0.1 eV of the edge, that vertical distance falls to zero.", "HSE06 puts the valence top near k = (0, 0, 0.25), so the holes' masses may differ from these."], "on_the_method": {"known_error": "We have no test on bands as narrow as its holes', whose masses depend strongly on the functional, and whose real carriers often hop as small polarons."}}, "run_times": {"this_property": ["r²SCAN single point with band energies, 4 runs (9 atoms, 100 k-points): from 6 s (bands at 2 k-points) to 11 s (bands at 140 k-points) on 4 vCPUs (Intel Xeon), summing to 39 s.", "r²SCAN single point with band energies, 2 runs (9 atoms, 100 k-points, bands at 320 k-points): 4 to 5 s each on 16 vCPUs.", "BoltzTraP2, band interpolation and Boltzmann transport (9 atoms, 4 bands, 363 irreducible k-points): 8 s on 4 vCPUs (AMD EPYC).", "Together these used 5.5 vCPU-minutes."]}}